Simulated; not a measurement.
{"formula": "Gd2ReO5", "space_group": "P4/n", "property": "vacancy", "of": {"defect": "Re vacancy", "site": ["Re", "2c", 0.25, 0.25, 0.5413], "charge": 0}, "method": {"name": "r²SCAN supercell, relaxed in a fixed cell", "program": "dft", "known_error": "In 25 pure metals the vacancy's energy was 0.3 eV from the measured one on average and up to 1.1 eV off, and five vacancies other than O's in compounds with a gap were 0.2 to 1.1 eV too low; no alloy or metallic compound was checked, and of magnetic compounds only two oxides, whose O vacancies were 0.3 and 0.9 eV too high."}, "notes": ["It is in an antiferromagnetic supercell of 64 atoms that repeats every 10.3 Å.", "In the compound the chemical potential of Re is at most its element's, and wherever it is lower, the vacancy costs less by as much.", "Only the neutral defect was calculated, though in a crystal with a gap a charged one may cost less.", "An element's sites are numbered in the order in which the structure lists them.", "The values leave out spin–orbit coupling.", "The remaining notes are on the crystal's structure and ground state.", "The gap in r²SCAN is typically 20 to 30% too narrow, by our tests.", "With spin–orbit coupling a gap in r²SCAN is usually too narrow, so it needn't be nearer the real one than the gap without.", "r²SCAN can choose the wrong magnetic order, or give one to a crystal that really has none."], "caution": "Some of these results are doubtful; see the notes after them.", "values": {"formation_energy_with_its_atom_put_in_its_element_eV": 4.6, "the_same_with_no_atom_moved_eV": 9.99, "element_as": "hcp Re (space group P6_3/mmc)", "change_of_net_moment_muB": 1.0}, "structure": {"origin_choice": 2, "cell": {"a": 8.577, "c": 5.712}, "sites": [["Gd", "8g", 0.0998, 0.6085, 0.2495], ["Re", "2c", 0.25, 0.25, 0.1511], ["Re", "2c", 0.25, 0.25, 0.5413], ["O", "2a", 0.25, 0.75, 0], ["O", "2b", 0.25, 0.75, 0.5], ["O", "8g", 0.0497, 0.1592, 0.6027], ["O", "8g", 0.0497, 0.3428, 0.0984]], "relaxed_in": "r²SCAN", "starting_structure": "a measured one from the Crystallography Open Database"}, "ground_state": {"method": "r²SCAN", "program": "dft", "energy_above_hull_meV_per_atom": 0, "magnetic_order": "antiferromagnetic"}, "notes_on_the_results": {"notes": ["Of the sites that DFT relaxed, the cheapest is Re2.", "Relaxing moves the nearest atoms: 4 O by 0.17 Å inwards on average; 1 Re by 1.03 Å inwards. The distances that shorten by 0.4 Å or more, to under 3.6 Å, are 4 O–Re from 3.20 to 2.17 Å, 4 Gd–O from 3.96 to 3.44 Å, 4 O–O from 3.17 to 2.59 Å and 4 O–O from 3.28 to 2.60 Å.", "The crystal's gap in r²SCAN is 1.16 eV, and the vacancy leaves 2.0 empty states in it, about 0.7 eV above the valence band, and 1.0 empty states about 0.1 eV above the valence band.", "Many real oxides, nitrides and halides trap a hole on one or two anions beside a cation's vacancy, and a functional without exact exchange tends to spread it. So such a vacancy's empty levels may lie much deeper in the gap, and nothing here shows that it is a shallow acceptor.", "A learned potential (PET-OMat) gave DFT its first guesses, and found no other low minimum by pushing the atoms around this vacancy. DFT also started from the undistorted crystal, and that gave the form that counts. Ten further starting structures for DFT had a new bond or two between the vacancy's anions, or one anion moved into the empty site. Those gave no clearly lower form. Also relaxed: Re1 from its first guess, at the same energy (its largest move is Re's 1.20 Å and its shortest new contact is O–Re at 1.94 Å); Re2 from its first guess, 0.02 eV higher (its largest move is Re's 1.03 Å and its shortest new contact is O–Re at 2.17 Å); Re2 from a starting structure with an anion in the empty site, 0.07 eV higher (its largest move is Re's 0.95 Å and its shortest new contact is O–Re at 2.01 Å); Re2 from a starting structure with bonded anions, 1.15 eV higher; Re1 from a starting structure with an anion in the empty site, 1.36 eV higher; Re1 from a starting structure with bonded anions, 3.20 eV higher; Re1 from a starting structure with bonded anions, 3.44 eV higher; Re2 from a starting structure with bonded anions, 4.43 eV higher; Re1 from a starting structure with bonded anions, 4.49 eV higher; Re1 from a starting structure with bonded anions, 4.85 eV higher; Re2 from a starting structure with bonded anions, 5.09 eV higher.", "The remaining notes are on the crystal's structure and ground state.", "The ground state's band edges weren't searched for again with spin–orbit coupling, so its gap with that may be too wide."]}, "run_times": {"this_property": ["The learned potential PET-OMat, relaxations of a supercell with a vacancy (63 atoms, 2 defect positions): 71 s on 16 vCPUs (AMD EPYC).", "r²SCAN relaxation in a fixed cell, 15 runs (2×2×2 k-mesh, spin-polarised): from 82 s (63 atoms, 7 steps) to 7.0 min (63 atoms, 30 steps) on 16 vCPUs (AMD EPYC), summing to 61 min.", "r²SCAN single point, 14 runs (spin-polarised): from 34 s (63 atoms, 2×2×2 k-mesh) to 1.9 min (63 atoms, 3×3×3 k-mesh) on 16 vCPUs (AMD EPYC), summing to 15 min.", "r²SCAN single point (32 atoms, 16 k-points, spin-polarised): 40 s on 4 vCPUs (AMD EPYC).", "Together these used 21 vCPU-hours.", "Its runs, timed or not, include those on the perfect crystal, but not any shared ones behind its element's energy."]}}